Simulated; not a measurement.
{"formula": "MnInSn2Se4", "space_group": "P2/m", "property": "plasma frequency and Fermi velocity", "method": {"name": "r²SCAN+rVV10", "program": "The DFT code and BoltzTraP2 26.3.1", "known_error": "In our tests on 28 metals, its plasma frequencies missed the measured ones by 13% in the median and were mostly too high, most of all in the magnets Fe and FeSn, at 1.7 and 2.6 times the measured."}, "notes": ["BoltzTraP2 interpolated the bands from 2916 irreducible k-points. The sums over the Fermi surface are at 300 K, without spin–orbit coupling. The plasma frequency is Drude's, unscreened. All electrons are taken to have one mean free path λ, which isn't calculated. Correlations that make electrons heavier are left out.", "These are the figures of the magnetic order that is given, and can change much with that order.", "The remaining notes are on the crystal's structure and ground state.", "Without a U, r²SCAN+rVV10 can turn an insulating sulfide or selenide with moments into a metal, as r²SCAN did GaV₄S₈ in our tests, though most such metals had no gap in HSE06 either.", "r²SCAN+rVV10 can give a metal moments that are too large, or that the real one lacks, and can choose the wrong order."], "values": {"plasma_frequency_eV": 2.4, "rms_fermi_velocity_1e5_m_per_s": 4.82, "resistivity_times_mean_free_path_1e-16_ohm_m2": 44.7, "lowest_plasma_frequency_eV": 1.9, "highest_plasma_frequency_eV": 2.72, "resistivity_times_mean_free_path_along_best_axis_1e-16_ohm_m2": 36.0, "resistivity_times_mean_free_path_along_worst_axis_1e-16_ohm_m2": 63.2}, "structure": {"cell": {"a": 7.136, "b": 4.065, "c": 7.159, "beta": 109.15}, "sites": [["Mn", "1a", 0, 0, 0], ["In", "1f", 0, 0.5, 0.5], ["Sn", "1e", 0.5, 0.5, 0], ["Sn", "1g", 0.5, 0, 0.5], ["Se", "2m", 0.2348, 0, 0.7571], ["Se", "2n", 0.2259, 0.5, 0.2295]], "relaxed_in": "r²SCAN+rVV10", "starting_structure": "a calculated one from the Alexandria database"}, "ground_state": {"method": "r²SCAN+rVV10", "program": "dft", "energy_above_hull_meV_per_atom": 98, "magnetic_order": "antiferromagnetic"}, "notes_on_the_results": {"notes": ["The plasma frequency is 2.72 eV along b, 2.51 at 2° from [101] and 1.90 at 2° from [10−1], with a root mean square of 2.40. On their own k-mesh, these sums have 0.23 states per eV and atom at the Fermi level.", "The resistivity times λ is 36.0 × 10⁻¹⁶ Ω m² along b, 42.4 along [101] and 63.2 along [10−1], with a harmonic mean of 44.7."]}, "run_times": {"this_property": ["r²SCAN+rVV10 single point with band energies, 14 runs (16 atoms, 216 k-points, spin-polarised): from 37 s (bands at 64 k-points) to 2.0 min (bands at 583 k-points) on 16 vCPUs, summing to 20 min.", "BoltzTraP2, band interpolation and Boltzmann transport, 5 runs (16 atoms): from 4 s (6 bands, 64 irreducible k-points) to 53 s (8 bands, 2,916 irreducible k-points) on 4 vCPUs (AMD EPYC), summing to 76 s.", "Together these used 5.5 vCPU-hours."]}}